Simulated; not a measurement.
{"formula": "Gd(SH)3", "space_group": "P6_3/m", "property": "relaxed structure and formation energy", "method": {"name": "r²SCAN", "program": "dft", "known_error": "On compounds other than oxides and halides in our tests, it missed measured formation enthalpies by 0.06 eV per atom and volumes by 1.6% on average. Its competing phases and elements may have used any of our builds. Put on one zero, their energies agreed within 0.13 meV per atom in nine of ten, but about one magnetic run in fifty ended in another state."}, "notes": ["A learned potential took the relaxation's first steps, and DFT finished it. No distortion of lower symmetry was looked for, except any that an order of spins or orbitals brings, so the crystal may be unstable against one.", "The hull is built from a list of measured and predicted phases of these elements, in the same method. Most of those were relaxed by a learned potential and then loosely by DFT, which in a few left the potential's cell as it was.", "The formation energy leaves out zero-point energy, which matters with so much hydrogen.", "Our list of phases has no other structure of this formula, so none was compared.", "The gap in r²SCAN is typically 20 to 30% too narrow, by our tests.", "r²SCAN can choose the wrong magnetic order, or give one to a crystal that really has none."], "values": {"formation_energy_eV_per_atom": -0.946, "energy_above_hull_meV_per_atom": 6, "cohesive_energy_eV_per_atom": 3.79, "band_gap_eV": 2.39, "gap_is_direct": true, "least_direct_gap_eV": 2.39, "density_g_per_cm3": 3.77, "volume_Å3_per_atom": 16.12, "magnetic_order": "ferromagnetic", "kind_of_order_is_decided_in_this_method": true, "net_moment_μB_per_formula_unit": 7.0, "dimensions_of_bonding": 3, "is_polar": false, "nearest_neighbours_Å": {"H–S": 1.34, "Gd–S": 2.91}, "neighbours": {"Gd": "9 S (6 at 2.91 and 3 at 3.05 Å) [GdS₉ tricapped trigonal prism]", "H": "1 S at 1.34 Å", "S": "1 H at 1.34 Å and 3 Gd (2 at 2.91 and 1 at 3.05 Å)"}, "lowest_mixture_of_other_formulas": [{"formula": "Gd(SH)S", "space_group": "P2_1/m", "share_of_atoms": 0.571, "formation_energy_eV_per_atom": -1.538, "structure_is_by_analogy": true}, {"formula": "H2S", "space_group": "Pbcm", "share_of_atoms": 0.429, "formation_energy_eV_per_atom": -0.171, "structure_is_from": "the Materials Project"}], "energy_above_that_mixture_meV_per_atom": 6}, "structure": {"cell": {"a": 7.863, "c": 4.216}, "sites": [["Gd", "2c", "1/3", "2/3", 0.25], ["H", "6h", 0.2499, 0.1128, 0.25], ["S", "6h", 0.405, 0.0851, 0.25]], "relaxed_in": "r²SCAN", "before_relaxation": {"source": "a calculated one, made by putting other elements into a structure from the Materials Project or the Crystallography Open Database and relaxing it with the learned potential PET-OMat", "space_group": "P6_3/m", "cell": {"a": 7.937, "c": 4.204}, "sites": [["Gd", "2c", "1/3", "2/3", 0.25], ["H", "6h", 0.2503, 0.1098, 0.25], ["S", "6h", 0.4065, 0.0849, 0.25]]}}, "notes_on_the_results": {"notes": ["Through its 9 S, Gd shares faces with 2 Gd, and edges with 6 Gd.", "The formation energy is relative to ferromagnetic hcp Gd, H₂ molecules and orthorhombic S₈.", "The band gap is direct, at Γ. Both edges of the gap belong to the majority spin."]}, "run_times": {"relaxation_and_ground_state": ["The learned potential PET-OMat, first guess at the structure, which DFT may not use (14 atoms): 8 s on 4 vCPUs (AMD EPYC).", "r²SCAN single point, 5 runs (14 atoms, spin-polarised): from 14 s (45 k-points, light settings) to 17 s (54 k-points) on 4 vCPUs (Intel Xeon), summing to 78 s.", "r²SCAN single point, 6 runs (spin-polarised): from 4 s (28 atoms, 3×3×3 k-mesh, light settings) to 17 s (28 atoms, 5×5×5 k-mesh) on 16 vCPUs, summing to 54 s.", "r²SCAN relaxation (14 atoms, 54 k-points, spin-polarised, 6 steps): 6 s on 16 vCPUs (AMD EPYC).", "r²SCAN single point with band energies, 2 runs (14 atoms, 250 k-points, spin-polarised): 6 s (bands at 3 k-points) and 21 s (bands at 53 k-points) on 16 vCPUs.", "Together these used 29 vCPU-minutes."]}}